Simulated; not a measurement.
{"material": "amorphous SiO₂/largely crystalline HfO₂ with an oxide layer of 50% Nd and 50% W", "family": "dipole layers between amorphous silica and largely crystalline hafnia", "design": {"dopant": "W", "codopant": "Nd", "share": 50}, "added_cations_1e14_per_cm2": {"Nd": 3.63, "W": 3.63}, "method": "Learned potentials made this structure. NEP89 quenched the two films, and PET-MAD relaxed them, and then, with every mass set to 25 u, melted the middle of the stack at 5000 K, held it at 3200 K for 4.5 ps, cooled it to 1400 K in 9 ps and then to 100 K, and relaxed it. r²SCAN in our DFT code at 500 eV (PAW, Γ point, dipole correction) then relaxed it for up to 12 steps, towards 0.12 eV/Å. Atoms tagged 0 stayed where the potentials put them, and those tagged 2 moved as one body. The undoped stacks' and crystalline oxides' values were calculated beforehand in our DFT code, with the same PAW files. A threshold shift is the vacuum step of a blank, which is the same stack with a layer of HfO₂, less this stack's. The learned potential is poor for open 4f shells, so it melted La in place of Nd, and only the DFT relaxation tells the two apart. There Nd is trivalent, with its 4f electrons held in the core, so their levels are left out of the gap.", "check_against_measurements": "This method missed its check: for six elements, differences between mean shifts were 0.32 V off, where 0.25 was allowed and predicting no change gives 0.44. That supports a large change's direction, and not its size. The other quantities are unchecked. No measured shift was compared for Nd. No measured shift was compared for W.", "limits": "There is no silicon channel, gate metal or fixed charge, and the layer was put at the interface by hand. The potentials have no explicit long-range electrostatics. PET-MAD's energies favour large dipoles more than r²SCAN's do, so it probably exaggerates differences between layers. The slab's free faces can set its gap. The melt's height is fixed by an assumed volume for each oxide, which the added thickness mostly repeats.", "note": "This is one small glass. Its step scatters from glass to glass by 0.6 to 1.2 V, depending on the layer, so only the mean of many is a prediction. A state's shares are as our DFT code divides it among the atoms, and another division would give other shares.", "caution": "Some of these results are doubtful; see the notes after them.", "zero_of_the_shifts": "The blank only adds HfO₂ to HfO₂, which should shift nothing, yet its vacuum step lies 0.26 ± 0.05 V from that of the stack with no layer, for an unknown cause. So the zero of these shifts is unsure by about that much, and those from the blank were mostly more negative than the measured ones.", "threshold_shift_of_all_cells_V": {"mean": -0.322, "standard_error": 0.081, "cells": 128, "mean_from_the_stack_with_no_layer": -0.058}, "r2SCAN": {"vacuum_step_hafnia_less_silica_eV": -1.149, "slab_gap_eV": 2.788, "highest_filled_state_shares": {"O": 0.95, "Si": 0.0, "Hf": 0.05, "W": 0.0, "Nd": 0.0}, "lowest_empty_state_shares": {"O": 0.36, "Si": 0.01, "Hf": 0.02, "W": 0.6, "Nd": 0.01}, "threshold_shift_V": -0.854, "largest_force_left_eV_per_angstrom": 0.068, "dopants": {"Nd": {"effective_coordination_number": 5.99, "oxygen_bond_angstrom": 2.407, "share_of_its_oxygens_on_Si": 0.18, "share_of_its_oxygens_on_Hf": 0.64}, "W": {"effective_coordination_number": 5.04, "oxygen_bond_angstrom": 1.873, "share_of_its_oxygens_on_Si": 0.16, "share_of_its_oxygens_on_Hf": 0.58}}, "Si_O_Si_bridges": 44, "oxygens_on_one_Si": 8, "O_O_bonds": 0}, "structure_from_the_learned_potentials": {"cell_angstrom": [10.5, 10.5, 31.0], "elements": "O O Si O Si Si Si O O O O Si O O O O O O O Si O Si O Si O Si Si O O Si O Si O O O O O Si O O Si O Si Si O O Si O O O O Si Si O O O Si O Si O O O O O O O O Si O Si Si O Hf O O Hf O Hf O O Hf O Hf O O O O O Hf Hf O O Hf O O O O Hf O O Hf O O O O O O O Hf Hf O O O O Hf O Hf O Hf Hf O O Hf Hf Hf O O Hf O O Hf O Hf O O O O Hf O Hf O O O O O O O O W O O O Nd O W W O W Nd O Nd O O O O O Nd O O O", "tags": "01110001101101101001010101101101101111000100010111111011000110001001110122111111122221211221121121211211112212212122222112221121222221112211212111111111111111111111111111", "positions_angstrom": [[1.367, 3.552, 9.383], [9.024, 3.568, 9.878], [7.452, 4.296, 9.662], [2.022, 2.359, 16.437], [2.68, 0.043, 7.588], [1.785, 3.06, 7.886], [7.221, 2.867, 6.271], [4.141, 6.107, 12.771], [7.199, 9.616, 12.074], [1.906, 1.447, 7.82], [6.693, 1.363, 10.875], [6.849, 8.206, 12.714], [5.672, 4.278, 8.975], [7.834, 1.339, 15.363], [6.231, 7.216, 11.55], [3.459, 10.0, 8.934], [7.878, 7.482, 13.68], [0.466, 3.497, 6.961], [2.461, 7.602, 8.913], [0.115, 1.419, 12.668], [6.526, 1.433, 5.87], [1.922, 1.394, 15.114], [8.234, 2.994, 7.624], [7.55, 10.487, 10.763], [9.153, 5.465, 6.894], [9.505, 4.94, 14.811], [0.185, 6.412, 12.182], [6.089, 9.77, 7.104], [0.676, 10.424, 12.21], [6.185, 2.615, 11.816], [8.081, 5.749, 9.212], [10.375, 9.458, 11.147], [0.339, 2.584, 11.56], [5.876, 3.805, 6.484], [0.716, 1.831, 14.103], [2.586, 4.066, 13.216], [1.719, 6.648, 12.638], [0.061, 3.729, 10.431], [10.291, 7.312, 8.207], [7.688, 7.738, 7.682], [4.943, 3.433, 7.795], [8.587, 6.014, 15.666], [8.811, 6.591, 8.014], [9.366, 3.856, 6.741], [3.839, 0.305, 6.44], [3.802, 8.259, 11.082], [5.399, 0.698, 6.836], [0.123, 5.27, 11.034], [9.029, 1.332, 13.01], [8.716, 3.663, 14.272], [7.002, 9.323, 15.186], [2.741, 5.665, 13.466], [8.125, 2.193, 14.016], [5.242, 8.067, 8.894], [6.859, 3.941, 11.144], [10.134, 7.918, 11.752], [3.756, 8.474, 9.465], [8.5, 3.417, 5.352], [6.584, 8.789, 8.272], [4.6, 2.762, 12.158], [3.202, 1.542, 14.096], [1.533, 9.385, 7.291], [3.312, 3.668, 7.584], [7.314, 9.8, 9.32], [4.478, 3.646, 14.911], [0.505, 9.265, 9.684], [5.182, 1.82, 8.027], [4.716, 7.447, 12.144], [6.709, 2.377, 13.317], [3.81, 2.987, 13.601], [1.046, 8.33, 8.47], [5.326, 8.399, 13.404], [8.439, 9.611, 24.114], [4.941, 0.547, 25.641], [4.908, 8.576, 17.603], [9.709, 4.912, 17.857], [0.513, 6.525, 17.706], [6.314, 3.858, 18.64], [8.132, 7.166, 21.407], [4.334, 7.05, 21.412], [10.242, 0.404, 21.588], [10.186, 5.479, 23.832], [1.434, 4.36, 24.118], [3.189, 0.223, 23.829], [3.187, 5.471, 23.823], [3.37, 3.766, 19.851], [10.189, 0.228, 23.821], [6.023, 7.186, 15.924], [2.831, 2.395, 21.103], [6.689, 6.947, 25.214], [1.437, 0.545, 25.642], [3.573, 8.757, 15.157], [6.269, 6.853, 18.135], [1.434, 2.988, 25.592], [2.747, 8.694, 19.658], [8.699, 9.605, 22.04], [4.934, 2.989, 25.596], [6.714, 1.76, 21.674], [3.186, 2.945, 23.636], [9.918, 3.064, 18.625], [8.183, 9.029, 20.23], [8.436, 5.799, 25.648], [1.115, 8.897, 17.93], [7.482, 3.021, 17.201], [1.424, 9.823, 22.031], [8.764, 1.775, 21.877], [10.187, 8.202, 23.635], [6.688, 8.2, 23.631], [6.192, 6.359, 21.599], [10.188, 6.949, 25.22], [4.938, 5.798, 25.637], [1.772, 4.268, 21.953], [10.189, 2.952, 23.634], [10.153, 5.19, 19.986], [3.189, 6.944, 25.211], [3.188, 8.197, 23.627], [10.189, 1.696, 25.216], [6.69, 0.228, 23.824], [6.689, 1.694, 25.219], [3.046, 8.606, 21.621], [6.897, 0.157, 20.524], [8.439, 0.546, 25.642], [1.438, 9.611, 24.113], [3.188, 1.694, 25.22], [9.934, 6.354, 21.612], [4.956, 4.719, 22.055], [8.437, 8.241, 25.587], [3.127, 5.404, 21.0], [4.937, 8.239, 25.585], [8.44, 2.987, 25.59], [4.937, 4.356, 24.117], [6.689, 5.475, 23.826], [8.438, 4.363, 24.119], [6.025, 5.558, 19.853], [5.156, 5.153, 17.579], [4.766, 1.794, 21.278], [1.44, 8.239, 25.586], [4.939, 9.61, 24.113], [4.644, 9.659, 21.908], [9.466, 3.293, 20.642], [1.44, 5.798, 25.643], [2.568, 6.172, 19.089], [6.683, 2.949, 23.638], [2.573, 6.052, 15.03], [7.951, 7.928, 17.446], [9.644, 8.68, 15.391], [7.518, 0.187, 17.919], [10.054, 5.804, 13.558], [6.756, 1.337, 16.896], [10.497, 4.492, 16.002], [8.72, 4.67, 22.018], [1.565, 6.935, 21.297], [3.196, 4.401, 16.637], [9.741, 10.398, 19.736], [8.109, 7.87, 15.599], [1.282, 7.531, 19.157], [6.405, 8.116, 19.748], [5.187, 8.885, 15.816], [4.825, 10.374, 19.472], [9.155, 10.471, 10.806], [0.897, 0.945, 18.179], [7.81, 5.368, 18.193], [0.673, 2.081, 20.879], [2.719, 1.031, 19.597], [7.346, 3.058, 20.24], [5.424, 2.018, 18.134], [1.376, 8.144, 15.7], [10.135, 7.822, 20.02], [5.296, 0.272, 16.191], [1.548, 10.479, 15.804]]}, "structure_after_r2SCAN": {"cell_angstrom": [10.5, 10.5, 31.0], "elements": "O O Si O Si Si Si O O O O Si O O O O O O O Si O Si O Si O Si Si O O Si O Si O O O O O Si O O Si O Si Si O O Si O O O O Si Si O O O Si O Si O O O O O O O O Si O Si Si O Hf O O Hf O Hf O O Hf O Hf O O O O O Hf Hf O O Hf O O O O Hf O O Hf O O O O O O O Hf Hf O O O O Hf O Hf O Hf Hf O O Hf Hf Hf O O Hf O O Hf O Hf O O O O Hf O Hf O O O O O O O O W O O O Nd O W W O W Nd O Nd O O O O O Nd O O O", "tags": "01110001101101101001010101101101101111000100010111111011000110001001110122111111122221211221121121211211112212212122222112221121222221112211212111111111111111111111111111", "positions_angstrom": [[1.367, 3.552, 9.383], [9.036, 3.574, 9.858], [7.465, 4.298, 9.656], [2.127, 2.526, 16.333], [2.68, 0.043, 7.588], [1.785, 3.06, 7.886], [7.221, 2.867, 6.271], [4.207, 6.226, 12.756], [7.4, 9.615, 12.028], [1.906, 1.447, 7.82], [6.699, 1.38, 10.871], [6.982, 8.209, 12.624], [5.672, 4.278, 8.975], [8.015, 1.469, 15.295], [6.287, 7.273, 11.466], [3.459, 10.0, 8.934], [7.947, 7.398, 13.58], [0.466, 3.497, 6.961], [2.461, 7.602, 8.913], [0.129, 1.512, 12.628], [6.526, 1.433, 5.87], [1.962, 1.557, 15.027], [8.234, 2.994, 7.624], [7.607, 10.543, 10.722], [9.153, 5.465, 6.894], [9.627, 5.004, 14.68], [0.217, 6.51, 12.06], [6.089, 9.77, 7.104], [0.678, 10.51, 12.178], [6.2, 2.652, 11.799], [8.081, 5.749, 9.212], [10.372, 9.549, 11.118], [0.387, 2.69, 11.556], [5.876, 3.805, 6.484], [0.684, 1.935, 14.08], [2.572, 4.21, 13.025], [1.775, 6.756, 12.416], [0.066, 3.789, 10.407], [10.291, 7.312, 8.207], [7.688, 7.738, 7.682], [4.943, 3.433, 7.795], [8.752, 6.039, 15.637], [8.811, 6.591, 8.014], [9.366, 3.856, 6.741], [3.839, 0.305, 6.44], [3.843, 8.343, 11.08], [5.399, 0.698, 6.836], [0.104, 5.362, 10.917], [9.032, 1.438, 12.886], [8.755, 3.792, 14.109], [7.231, 9.416, 15.02], [2.746, 5.796, 13.322], [8.177, 2.307, 13.926], [5.242, 8.067, 8.894], [6.897, 3.97, 11.14], [10.102, 8.01, 11.711], [3.756, 8.474, 9.465], [8.5, 3.417, 5.352], [6.584, 8.789, 8.272], [4.616, 2.849, 12.062], [3.175, 1.69, 13.941], [1.533, 9.385, 7.291], [3.312, 3.668, 7.584], [7.314, 9.8, 9.32], [4.424, 3.829, 14.75], [0.505, 9.265, 9.684], [5.182, 1.82, 8.027], [4.798, 7.537, 12.102], [6.711, 2.427, 13.307], [3.783, 3.136, 13.46], [1.046, 8.33, 8.47], [5.468, 8.502, 13.322], [8.706, 9.674, 23.817], [5.208, 0.61, 25.344], [5.13, 8.793, 17.37], [9.751, 5.082, 17.609], [0.712, 6.653, 17.435], [6.083, 3.882, 18.533], [8.372, 7.228, 21.088], [4.578, 7.098, 21.338], [10.479, 0.508, 21.285], [10.454, 5.542, 23.535], [1.702, 4.423, 23.821], [3.456, 0.286, 23.532], [3.454, 5.534, 23.526], [3.924, 3.762, 19.458], [10.456, 0.292, 23.524], [6.198, 7.311, 15.74], [3.117, 2.472, 20.757], [6.956, 7.01, 24.917], [1.704, 0.608, 25.345], [3.685, 8.819, 15.017], [6.402, 6.878, 17.89], [1.702, 3.051, 25.295], [3.123, 8.621, 19.373], [8.977, 9.668, 21.744], [5.201, 3.052, 25.299], [6.931, 1.857, 21.414], [3.454, 3.008, 23.339], [9.963, 3.194, 18.282], [8.382, 9.134, 19.935], [8.703, 5.862, 25.351], [1.366, 9.035, 17.799], [7.334, 3.141, 17.064], [1.666, 9.904, 21.73], [8.984, 1.866, 21.563], [10.455, 8.265, 23.338], [6.955, 8.263, 23.334], [6.444, 6.452, 21.329], [10.456, 7.012, 24.923], [5.205, 5.861, 25.34], [2.225, 4.294, 21.51], [10.456, 3.016, 23.337], [10.352, 5.28, 19.675], [3.456, 7.007, 24.914], [3.455, 8.26, 23.33], [10.457, 1.759, 24.919], [6.957, 0.291, 23.527], [6.956, 1.757, 24.922], [3.275, 8.665, 21.342], [7.122, 0.222, 20.314], [8.706, 0.609, 25.345], [1.705, 9.674, 23.816], [3.456, 1.757, 24.923], [10.166, 6.432, 21.312], [5.302, 4.732, 21.772], [8.705, 8.304, 25.29], [3.551, 5.48, 20.583], [5.204, 8.302, 25.288], [8.707, 3.05, 25.292], [5.205, 4.419, 23.82], [6.956, 5.538, 23.529], [8.706, 4.426, 23.822], [5.822, 5.711, 19.59], [5.25, 5.215, 17.265], [4.979, 1.815, 21.061], [1.708, 8.302, 25.289], [5.207, 9.673, 23.816], [4.872, 9.714, 21.612], [9.591, 3.374, 20.276], [1.707, 5.861, 25.346], [2.798, 6.141, 18.715], [6.95, 3.012, 23.341], [2.521, 6.206, 14.872], [8.177, 7.994, 17.286], [9.833, 8.678, 15.107], [7.554, 0.235, 17.747], [10.168, 5.885, 13.449], [6.803, 1.417, 16.733], [10.649, 4.524, 15.826], [8.972, 4.75, 21.724], [1.852, 6.956, 20.931], [3.167, 4.615, 16.458], [9.936, 10.494, 19.44], [8.269, 7.947, 15.448], [1.538, 7.567, 18.903], [6.595, 8.158, 19.528], [5.337, 9.022, 15.582], [5.064, 10.372, 19.29], [9.212, 10.604, 10.678], [1.105, 1.034, 18.004], [7.846, 5.45, 18.143], [0.864, 2.184, 20.482], [2.944, 1.04, 19.356], [7.444, 3.19, 19.987], [5.418, 1.924, 17.964], [1.519, 8.311, 15.609], [10.409, 7.916, 19.771], [5.426, 0.413, 15.786], [1.644, 10.638, 15.728]]}, "notes_on_the_results": {"known_limit": "Where our DFT code holds a lanthanide's 4f shell in the core, it uses pslibrary's PAW files with an added f projector. That projector was set by agreement with VASP, so a repeat in VASP isn't wholly independent. "}, "run_times": ["melt and quench of 2 cells with the learned potential PET-MAD, 64 runs (170 atoms): 2,180 to 5,684 s each on 4 vCPUs (AMD EPYC, Intel Xeon).", "r²SCAN relaxation in our DFT code, 128 runs (170 atoms): 143 to 1,262 s each on 16 vCPUs (AMD EPYC, Intel Xeon).", "HSE06 single point in our DFT code, 4 runs (170 atoms): 430 to 771 s each on 16 vCPUs (AMD EPYC, Intel Xeon)."]}